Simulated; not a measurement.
{"formula": "Y2Ag7", "space_group": "Cmcm", "property": "orbital make-up of the electronic states", "method": {"name": "r²SCAN, with Löwdin's projections of the states", "program": "our DFT code", "known_error": "In our tests on 61 crystals, our DFT code and VASP agreed within 0.05 eV on a centre and 1 point on a share nine times in ten, but another choice of orbitals often changes a share by 10 to 60% of itself, and typically moves a centre by 0.1 eV, or by 0.3 for an early metal's d and 0.7 for a metal's p."}, "notes": ["Our DFT code projects the states on free atoms' orbitals, made orthogonal by Löwdin's method, and our own script averages over energy, so counts and shares are approximate.", "A shell's centre is the mean energy of the middle 80% of its filled states, over all its element's atoms, and its marks are the means around their 10% and 90% points. Its count includes its share of the bonds, so a formally empty shell has one too.", "Energies are from the Fermi level, and states are counted down to −12 eV, or −17 for Y 4d. A shell may have gaps between its marks, so its centre is a mean and needn't be a level. Weight in a distant band can pull a mark far out, and the centre too.", "Densities of states are of both spins, and are converged to about 5%, except beside narrow peaks and in dips. Those at the Fermi level are averaged over about 0.1 eV, so beside a steep edge they take in its tail.", "The d shell of Y is wide enough to take in part of the neighbours' states, so its weight in the filled states and at the Fermi level can be too high."], "caution": "Some of these results are doubtful; see the notes after them.", "values": {"filled_shells": {"Y 4d": {"electrons_per_atom": 2.1, "centre_eV": -2.23, "lower_mark_eV": -5.7, "upper_mark_eV": -0.2}, "Ag 4d": {"electrons_per_atom": 9.8, "centre_eV": -5.05, "lower_mark_eV": -6.2, "upper_mark_eV": -3.9}}, "states_at_the_fermi_level_per_eV_per_atom": 0.65, "mean_states_per_eV_per_atom_in_ranges_from_the_fermi_level": {"−1.5 to 0 eV": 0.38, "−0.3 to 0 eV": 0.51, "0 to 0.3 eV": 0.61, "0 to 1.5 eV": 0.49}, "shares_at_the_fermi_level_percent": {"Y 4d": 48, "Ag 4d": 8, "the rest": 43}, "states_at_the_fermi_level_per_eV_per_atom_of_its_element": {"Y 4d": 1.42, "Ag 4d": 0.071}}, "structure": {"cell": {"a": 9.397, "b": 5.433, "c": 14.087}, "sites": [["Y", "8f", 0, 0.1943, 0.114], ["Ag", "4c", 0, 0.681, 0.25], ["Ag", "8g", 0.2476, 0.9362, 0.25], ["Ag", "16h", 0.1608, 0.3121, 0.5748]], "relaxed_in": "r²SCAN", "starting_structure": "a calculated one from the Alexandria database"}, "ground_state": {"method": "r²SCAN", "program": "our DFT code", "energy_above_hull_meV_per_atom": 27, "magnetic_order": "none"}, "notes_on_the_results": {"notes": ["Within 1.5 eV of the Fermi level the density of states, per eV and atom and averaged over about 0.1 eV, is highest (0.66) at −0.05 eV. Within 1.5 eV of the Fermi level it is lowest (0.24) at −1.40 eV.", "The rest of the states lies in shells that aren't named, such as most elements' outer s, or in no orbital, as between the atoms. At the Fermi level it is so large that the named shells are a poor description. Most metals' empty p shells aren't projected on, so their neighbours' counts and shares take in part of that weight."]}, "run_times": {"this_property": ["Our DFT code, r²SCAN single point with density of states (18 atoms, 192 k-points, 980-point k-mesh for the density of states): 49 s on 16 vCPUs (AMD EPYC)."]}}